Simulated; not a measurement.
{"formula": "Pb4ZrTi3O12", "space_group": "I4mm", "property": "doping limits", "method": {"name": "r²SCAN supercells of the charged native defects, at one k-point, corrected for their size, and set against HSE06's band edges", "program": "VASP 6.6.1, with our DFT code for the band edges and the permittivity, and pydefect 0.10.1 for the correction", "known_error": "Where two crystals' limits differed by 0.75 eV or more, the one with the lower value had reached the higher measured carrier density in 26 of 26 p-type pairs, mostly against three oxides, and 36 of 47 n-type ones, and in wide gaps the limits can be too hopeful by 0.7 eV or more."}, "notes": ["A limit is the Fermi level at which the first of these native defects costs nothing, and says nothing of whether a dopant dissolves or is shallow.", "The remaining notes are on the crystal's structure and ground state.", "The gap in r²SCAN is typically 20 to 30% too narrow, by our tests."], "caution": "Some of these results are doubtful; see the notes after them.", "structure": {"cell": {"a": 7.869, "c": 8.669}, "sites": [["Pb", "8c", 0.241, 0.241, 0], ["Zr", "2a", 0, 0, 0.2853], ["Ti", "2a", 0, 0, 0.7703], ["Ti", "4b", 0, 0.5, 0.2744], ["O", "2a", 0, 0, 0.0594], ["O", "2a", 0, 0, 0.5675], ["O", "4b", 0, 0.5, 0.0734], ["O", "8d", 0.2482, 0, 0.8185], ["O", "8d", 0.2601, 0, 0.3261]], "relaxed_in": "r²SCAN", "starting_structure": "an ordered model of a disordered alloy, made by putting other elements into a structure from the Materials Project or the Crystallography Open Database and relaxing it with the learned potential PET-OMat"}, "values": {"host_band_gap_eV": 3.33, "p_type_limit_above_valence_band_eV": 0.6, "n_type_limit_below_conduction_band_eV": 0.97, "growth_for_these_limits": "the best for each doping", "are_only_lower_bounds": true}, "ground_state": {"method": "r²SCAN", "program": "our DFT code", "energy_above_hull_meV_per_atom": 17, "magnetic_order": "none"}, "notes_on_the_results": {"notes": ["The limits are from vacancies of Pb, Zr, Ti and O; interstitial Pb, Zr, Ti and O; the antisites O on Zr, O on Ti, O on Pb, Zr on O, Zr on Pb, Ti on O, Ti on Pb, Pb on O, Pb on Zr and Pb on Ti. Of the sites of O, only three were calculated. Net charges are in brackets, with any spin. With its electrons paired, each is taken at its usual charges, or, if it has none, at growing charges of both signs, up to one that is too great for it, and beyond 4 only as far as its ions' full charges lead. Unpaired electrons are tried where one of those states has a level for them. A listed state needn't be the defect's stable one anywhere in the gap, and at a high charge may include carriers that the host traps beside it. The supercell has 80 atoms, and its images lie 11.1 Å apart. There, at one mean-value k-point, away from Γ, VASP relaxed 159 defect structures with PBEsol, and then, with r²SCAN, each defect's best at each charge that it held. A relaxation stops, often at its first step in the second functional, once it is predicted to gain under 4 meV more in the first or 8 meV in the second, and that gain is counted. One that runs out of steps may have up to 50 meV left. The size correction (after Kumagai and Oba) uses a static permittivity of 20 to 99 by axis.", "Aligned by the mean electrostatic potential, HSE06's valence-band top lies 0.39 eV below r²SCAN's, and its conduction-band bottom 0.53 eV above r²SCAN's, whose gap is 2.41 eV with the supercell's settings. These values leave out spin–orbit coupling, which narrows the ground state's gap by 0.02 eV. HSE06 can make a gap this wide too narrow, and both limits too hopeful. In our tests the limits were up to 0.7 eV too hopeful in main-group oxides and nitrides, and the gaps fell shortest in salts, while those of titanates and a tantalate were about right. The chemical potentials are bounded by the crystal's competing phases, calculated in our DFT code with r²SCAN at 0 K, and by O₂ at 1000 K and 1 bar, with free energies from CODATA and the NIST-JANAF tables. Any lower form of its own formula is ignored. These energies put the crystal 17 meV per atom above its competing phases of other formulas, which is within the functional's error, so it is taken as level with them, which narrows the chemical potentials' range or fixes them.", "p-type limit: 0.60 eV, counted from the valence-band top into the gap. With the Fermi level there, the O vacancy (2+) costs nothing. This is with chemical potentials, counted from the elements at 0 K, of −1.40 eV for Pb, −9.03 eV for Zr, −8.02 eV for Ti and −1.10 eV for O, in equilibrium with O₂ gas at 1000 K and 1 bar, solid PbO from the Materials Project, solid ZrO₂ from the Materials Project and solid PbTiO₃ from the Materials Project.", "In that growth, with the Fermi level at the valence-band top, the formation energies, in the order in which the donors would pin it, are −1.20 eV for the O vacancy (2+), −0.88 eV for Zr on Pb (2+), −2.10 eV for Ti on O (7+, spin 1/2), −1.65 eV for Ti on O (6+), −0.75 eV for Pb on O (4+), −0.66 eV for interstitial Ti (4+), −0.93 eV for Zr on O (6+), −0.21 eV for Ti on Pb (2+), 0.03 eV for interstitial Pb (4+), 0.10 eV for interstitial Zr (4+), 0.46 eV for Ti on O (5+, spin 1/2), 1.39 eV for Zr on O (5+, spin 1/2), 1.39 eV for interstitial Pb (3+, spin 1/2), 1.76 eV for interstitial Ti (3+, spin 1/2), 1.86 eV for Pb on O (3+, spin 1/2), 2.82 eV for Ti on O (4+), 3.65 eV for Zr on O (4+), 4.74 eV for O on Ti (5+, spin 1/2), 2.29 eV for interstitial Pb (2+), 5.01 eV for O on Ti (4+), 5.37 eV for Ti on O (3+, spin 1/2), 5.89 eV for O on Ti (3+, spin 1/2), 6.40 eV for Zr on O (3+, spin 1/2), 2.29 eV for Ti on Pb (+, spin 1/2), 4.63 eV for Pb on O (2+, spin 1), 5.69 eV for O on Ti (2+), 6.40 eV for O on Zr (2+), 8.27 eV for Ti on O (2+), 4.54 eV for O on Pb (+, spin 1/2), 9.22 eV for Zr on O (2+), 5.85 eV for O on Zr (+, spin 1/2), 6.02 eV for O on Ti (+, spin 1/2) and 7.07 eV for Pb on O (+, spin 1/2). Where a defect costs more at a greater charge, by these energies it never takes that charge with the Fermi level in the gap. Around the O vacancy (2+), its nearest Ti (at first 1.74 Å away) moves about 0.7 Å outwards.", "n-type limit: 0.97 eV, counted from the conduction-band bottom into the gap. With the Fermi level there, the Zr vacancy (4−) costs nothing. This is with chemical potentials, counted from the elements at 0 K, of 0.00 eV for Pb, −6.23 eV for Zr, −5.23 eV for Ti and −2.50 eV for O, in equilibrium with elemental Pb, solid PbO from the Materials Project, solid ZrO₂ from the Materials Project and solid PbTiO₃ from the Materials Project.", "In that growth, with the Fermi level at the conduction-band bottom, the formation energies, in the order in which the acceptors would pin it, are −3.88 eV for the Zr vacancy (4−), −3.27 eV for the Ti vacancy (4−), −1.55 eV for the Pb vacancy (2−), −1.78 eV for O on Pb (4−), −2.52 eV for O on Zr (6−), −0.58 eV for Pb on Zr (2−), −0.42 eV for O on Zr (5−, spin 1/2), −0.12 eV for Pb on Ti (2−), −0.01 eV for interstitial O (2−), 0.05 eV for O on Zr (4−), 0.47 eV for O on Ti (4−), 0.50 eV for O on Pb (3−, spin 1/2), 2.23 eV for O on Zr (3−, spin 1/2), 2.94 eV for O on Ti (3−, spin 1/2), 1.07 eV for Pb on Zr (−, spin 1/2), 2.29 eV for O on Pb (2−), 1.26 eV for Pb on Ti (−, spin 1/2), 2.26 eV for interstitial O (−, spin 1/2), 4.64 eV for O on Zr (2−, spin 1), 5.50 eV for O on Ti (2−), 6.28 eV for Pb on O (2−), 10.83 eV for Ti on O (2−), 12.45 eV for Zr on O (2−), 6.85 eV for Pb on O (−, spin 1/2), 7.91 eV for O on Ti (−, spin 1/2), 7.91 eV for O on Zr (−, spin 1/2) and 12.72 eV for Zr on O (−, spin 1/2). Around the Zr vacancy (4−), its 5 nearest O (at first 1.96 to 2.08 Å away) move by 0.1 to 0.4 Å outwards.", "O on Zr (4+), O on Zr (3+) and O on Pb (2+) are left out, since each doesn't hold that charge here, and takes electrons from the valence band or from distant atoms. O on Ti (6−), O on Ti (5−), Zr on O (4−), Zr on O (3−), Ti on O (4−), Ti on O (−), Ti on O (3−), Pb on O (4−) and Pb on O (3−) are left out, since each doesn't hold that charge here, and gives electrons to the conduction band or to distant atoms. Whether a defect holds a charge was tested only in PBEsol or r²SCAN, so a state that is left out might be held with the Fermi level between r²SCAN's band edge and HSE06's. Ti on Zr wasn't calculated, being neutral at the ions' usual charges. But such an added ion may take another charge, so a limit may be too hopeful. A hole or an electron in a wide orbital that is made of a band's own states is taken to move with that band's edge from r²SCAN to HSE06. The formation energies above include that change, which is 0.77 eV for O on Zr (2+), 0.39 eV for O on Ti (3+, spin 1/2) and 0.39 eV for Ti on O (7+, spin 1/2)."]}, "run_times": {"this_property": ["Our DFT code, r²SCAN single point (20 atoms, 32 k-points): 10 s on 4 vCPUs (AMD EPYC).", "Our DFT code, HSE06 single point (20 atoms, 32 k-points): 41 s on 16 vCPUs (AMD EPYC).", "Our DFT code, r²SCAN single point with band energies (20 atoms, 4×4×4 k-mesh, bands at 4 k-points): 15 s on 4 vCPUs (AMD EPYC).", "Our DFT code, r²SCAN DFPT Γ-point phonons, permittivity and Born charges with their ground state (20 atoms, 75 k-points, 75-point k-mesh for the density and further k-points of its own for the field's response): 69 s on 16 vCPUs (AMD EPYC).", "Our DFT code, r²SCAN DFPT Γ-point phonons with their ground state (20 atoms, 6×6×6 k-mesh): 2.3 min on 16 vCPUs (AMD EPYC).", "pydefect, finite-size charge corrections, 222 runs: 2 to 6 s each on 4 vCPUs, summing to 10 min.", "Its runs, timed or not, include those on the perfect crystal, and any on an element, but not those behind its hull of competing phases."]}}